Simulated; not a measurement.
{"series": "Ions by the loss of X from SnMe2X, in the gas", "what_changes": "the ligand X", "about": "These values are gathered from the members' own records, and the series may have further members that aren't given here. A pair of members is compared in the methods that have both. The methods disagree on it if two put it in opposite orders, each by more than any stated margin, and it's otherwise too close to tell if one is within that margin. Signs are counted likewise. A percentage is null where the mean size is within the margin. Agreement between methods doesn't show that they're right.", "quantities": [{"quantity": "the threshold at 0 K of dissociative attachment, with the electron on what is lost, in eV", "methods_and_checks": ["A threshold is the least energy that an electron has to bring for the parts at rest, with no barrier or resonance calculated, and a negative one means that the step gives out energy. Single points in PySCF, in a triple-zeta basis with diffuse functions (quadruple zeta for CCSD(T)), on ωB97X-D3(BJ) structures, with a shared spin–orbit shift and, unless the value is vertical, zero-point energy. A member may never have been made. Each ion has the lowest form that any start reached. Other isomers weren't searched for, and may lie lower. Thresholds of attachment aren't checked against measurements."], "members": [{"member": "e⁻ + SnHMe2 → SnMe2 + H⁻ (X = H)", "ωB97M-V": 1.19, "PBE0-D3(BJ)": 1.36, "r²SCAN-D4": 1.36, "B2GP-PLYP-D3(BJ)": 1.33, "CCSD(T)": 1.2}, {"member": "e⁻ + SnMe3 → SnMe2 + CH3⁻ (X = Me)", "ωB97M-V": 1.61, "PBE0-D3(BJ)": 1.76, "r²SCAN-D4": 1.74, "B2GP-PLYP-D3(BJ)": 1.62, "CCSD(T)": 1.58}, {"member": "e⁻ + SnMe2Et → SnMe2 + C2H5⁻ (X = Et)", "ωB97M-V": 1.72, "PBE0-D3(BJ)": 1.87, "r²SCAN-D4": 1.84, "B2GP-PLYP-D3(BJ)": 1.76, "CCSD(T)": 1.71}, {"member": "e⁻ + SnMe2(iPr) → SnMe2 + iPr⁻ (X = iPr, isopropyl)", "ωB97M-V": 1.62, "PBE0-D3(BJ)": 1.73, "r²SCAN-D4": 1.67, "B2GP-PLYP-D3(BJ)": 1.65, "CCSD(T)": 1.61}, {"member": "e⁻ + SnMe2(tBu) → SnMe2 + tBu⁻ (X = tBu, tert-butyl)", "ωB97M-V": 1.41, "PBE0-D3(BJ)": 1.47, "r²SCAN-D4": 1.4, "B2GP-PLYP-D3(BJ)": 1.42, "CCSD(T)": 1.38}, {"member": "e⁻ + SnMe2(CF3) → SnMe2 + CF3⁻ (X = CF3, trifluoromethyl)", "ωB97M-V": -0.06, "PBE0-D3(BJ)": 0.17, "r²SCAN-D4": 0.18, "B2GP-PLYP-D3(BJ)": -0.02, "CCSD(T)": -0.05}, {"member": "e⁻ + SnMe2(vinyl) → SnMe2 + C2H3⁻ (X = vinyl, vinyl)", "ωB97M-V": 1.31, "PBE0-D3(BJ)": 1.51, "r²SCAN-D4": 1.5, "B2GP-PLYP-D3(BJ)": 1.4, "CCSD(T)": 1.35}, {"member": "e⁻ + SnMe2(SiH3) → SnMe2 + SiH3⁻ (X = SiH3, silyl)", "ωB97M-V": 0.2, "PBE0-D3(BJ)": 0.38, "r²SCAN-D4": 0.38, "B2GP-PLYP-D3(BJ)": 0.38, "CCSD(T)": 0.23}, {"member": "e⁻ + SnMe2F → SnMe2 + F⁻ (X = F)", "ωB97M-V": 0.7, "PBE0-D3(BJ)": 0.78, "r²SCAN-D4": 0.93, "B2GP-PLYP-D3(BJ)": 0.62, "CCSD(T)": 0.67}, {"member": "e⁻ + SnMe2Br → SnMe2 + Br⁻ (X = Br)", "ωB97M-V": -0.84, "PBE0-D3(BJ)": -0.7, "r²SCAN-D4": -0.65, "B2GP-PLYP-D3(BJ)": -0.8, "CCSD(T)": -0.88}, {"member": "e⁻ + SnMe2I → SnMe2 + I⁻ (X = I)", "ωB97M-V": -1.17, "PBE0-D3(BJ)": -1.0, "r²SCAN-D4": -0.98, "B2GP-PLYP-D3(BJ)": -1.05, "CCSD(T)": -1.19}, {"member": "e⁻ + SnMe2(NH2) → SnMe2 + NH2⁻ (X = NH2, amido)", "ωB97M-V": 1.43, "PBE0-D3(BJ)": 1.58, "r²SCAN-D4": 1.61, "B2GP-PLYP-D3(BJ)": 1.41, "CCSD(T)": 1.36}, {"member": "e⁻ + SnMe2(NMe2) → SnMe2 + NMe2⁻ (X = NMe2, dimethylamido)", "ωB97M-V": 1.07, "PBE0-D3(BJ)": 1.16, "r²SCAN-D4": 1.18, "B2GP-PLYP-D3(BJ)": 1.12, "CCSD(T)": 1.11}, {"member": "e⁻ + SnMe2(OH) → SnMe2 + OH⁻ (X = OH, hydroxo)", "ωB97M-V": 1.11, "PBE0-D3(BJ)": 1.23, "r²SCAN-D4": 1.31, "B2GP-PLYP-D3(BJ)": 1.05, "CCSD(T)": 1.05}, {"member": "e⁻ + SnMe2(OMe) → SnMe2 + OCH3⁻ (X = OMe, methoxo)", "ωB97M-V": 0.74, "PBE0-D3(BJ)": 0.79, "r²SCAN-D4": 0.87, "B2GP-PLYP-D3(BJ)": 0.74, "CCSD(T)": 0.75}], "agreement": {"margin": 0.05, "all methods": {"on_each_member's_sign": {"agree": 14, "disagree": 1}, "on_each_pair's_order": {"agree": 97, "disagree": 3, "too_close_to_tell": 5}}, "PBE0-D3(BJ) against ωB97M-V": {"on_each_member's_sign": {"agree": 14, "disagree": 1}, "on_each_pair's_order": {"agree": 100, "disagree": 0, "too_close_to_tell": 5}, "mean_difference": 0.137, "mean_absolute_difference_as_percent_of_the_mean_size": 12.7, "mean_absolute_difference_in_changes_between_members_as_percent_of_their_mean_size": 6.1}, "r²SCAN-D4 against ωB97M-V": {"on_each_member's_sign": {"agree": 14, "disagree": 1}, "on_each_pair's_order": {"agree": 98, "disagree": 1, "too_close_to_tell": 6}, "mean_difference": 0.153, "mean_absolute_difference_as_percent_of_the_mean_size": 14.3, "mean_absolute_difference_in_changes_between_members_as_percent_of_their_mean_size": 7.5}, "B2GP-PLYP-D3(BJ) against ωB97M-V": {"on_each_member's_sign": {"agree": 14, "disagree": 0, "too_close_to_tell": 1}, "on_each_pair's_order": {"agree": 99, "disagree": 0, "too_close_to_tell": 6}, "mean_difference": 0.0393, "mean_absolute_difference_as_percent_of_the_mean_size": 5.6, "mean_absolute_difference_in_changes_between_members_as_percent_of_their_mean_size": 8.3}, "CCSD(T) against ωB97M-V": {"on_each_member's_sign": {"agree": 14, "disagree": 0, "too_close_to_tell": 1}, "on_each_pair's_order": {"agree": 99, "disagree": 0, "too_close_to_tell": 6}, "mean_difference": -0.0107, "mean_absolute_difference_as_percent_of_the_mean_size": 2.7, "mean_absolute_difference_in_changes_between_members_as_percent_of_their_mean_size": 4.0}}}, {"quantity": "the threshold at 0 K of dissociative ionisation, in eV", "methods_and_checks": ["A threshold is the least energy that an electron has to bring for the parts at rest, with no barrier or resonance calculated, and a negative one means that the step gives out energy. Single points in PySCF, in a triple-zeta basis with diffuse functions (quadruple zeta for CCSD(T)), on ωB97X-D3(BJ) structures, with a shared spin–orbit shift and, unless the value is vertical, zero-point energy. A member may never have been made. Each ion has the lowest form that any start reached. Other isomers weren't searched for, and may lie lower. The check that follows covers only the members that are marked as within it. On 16 measured thresholds of dissociative ionisation (of halomethanes, three hydrides and three carbonyls), ωB97M-V is off by a mean of 0.25 eV (2.1%), which passes the limit of 3% that was set beforehand, as do its trends."], "members": [{"member": "e⁻ + SnHMe2 → SnMe2⁺ + H + 2 e⁻ (X = H)", "ωB97M-V": 9.61, "PBE0-D3(BJ)": 9.5, "r²SCAN-D4": 9.6, "B2GP-PLYP-D3(BJ)": 9.5, "CCSD(T)": 9.69}, {"member": "e⁻ + SnMe3 → SnMe2⁺ + CH3 + 2 e⁻ (X = Me)", "ωB97M-V": 9.32, "PBE0-D3(BJ)": 9.26, "r²SCAN-D4": 9.16, "B2GP-PLYP-D3(BJ)": 9.24, "CCSD(T)": 9.4}, {"member": "e⁻ + SnMe2Et → SnMe2⁺ + C2H5 + 2 e⁻ (X = Et)", "ωB97M-V": 9.13, "PBE0-D3(BJ)": 9.05, "r²SCAN-D4": 8.96, "B2GP-PLYP-D3(BJ)": 9.08, "CCSD(T)": 9.25}, {"member": "e⁻ + SnMe2(iPr) → SnMe2⁺ + iPr + 2 e⁻ (X = iPr, isopropyl)", "ωB97M-V": 8.99, "PBE0-D3(BJ)": 8.88, "r²SCAN-D4": 8.8, "B2GP-PLYP-D3(BJ)": 8.97, "CCSD(T)": 9.15}, {"member": "e⁻ + SnMe2(tBu) → SnMe2⁺ + tBu + 2 e⁻ (X = tBu, tert-butyl)", "ωB97M-V": 8.93, "PBE0-D3(BJ)": 8.8, "r²SCAN-D4": 8.72, "B2GP-PLYP-D3(BJ)": 8.94, "CCSD(T)": 9.13}, {"member": "e⁻ + SnMe2(CF3) → SnMe2⁺ + CF3 + 2 e⁻ (X = CF3, trifluoromethyl)", "ωB97M-V": 9.44, "PBE0-D3(BJ)": 9.23, "r²SCAN-D4": 9.25, "B2GP-PLYP-D3(BJ)": 9.3, "CCSD(T)": 9.48}, {"member": "e⁻ + SnMe2(vinyl) → SnMe2⁺ + C2H3 + 2 e⁻ (X = vinyl, vinyl)", "ωB97M-V": 9.67, "PBE0-D3(BJ)": 9.6, "r²SCAN-D4": 9.52, "B2GP-PLYP-D3(BJ)": 9.66, "CCSD(T)": 9.78}, {"member": "e⁻ + SnMe2(SiH3) → SnMe2⁺ + SiH3 + 2 e⁻ (X = SiH3, silyl)", "ωB97M-V": 9.31, "PBE0-D3(BJ)": 9.26, "r²SCAN-D4": 9.21, "B2GP-PLYP-D3(BJ)": 9.28, "CCSD(T)": 9.37}, {"member": "e⁻ + SnMe2F → SnMe2⁺ + F + 2 e⁻ (X = F)", "ωB97M-V": 11.69, "PBE0-D3(BJ)": 11.57, "r²SCAN-D4": 11.77, "B2GP-PLYP-D3(BJ)": 11.64, "CCSD(T)": 11.78}, {"member": "e⁻ + SnMe2Br → SnMe2⁺ + Br + 2 e⁻ (X = Br)", "ωB97M-V": 10.04, "PBE0-D3(BJ)": 10.13, "r²SCAN-D4": 10.23, "B2GP-PLYP-D3(BJ)": 10.1, "CCSD(T)": 10.15}, {"member": "e⁻ + SnMe2I → SnMe2⁺ + I + 2 e⁻ (X = I)", "ωB97M-V": 9.41, "PBE0-D3(BJ)": 9.54, "r²SCAN-D4": 9.58, "B2GP-PLYP-D3(BJ)": 9.52, "CCSD(T)": 9.51}, {"member": "e⁻ + SnMe2(NH2) → SnMe2⁺ + NH2 + 2 e⁻ (X = NH2, amido)", "ωB97M-V": 9.76, "PBE0-D3(BJ)": 9.68, "r²SCAN-D4": 9.7, "B2GP-PLYP-D3(BJ)": 9.72, "CCSD(T)": 9.85}, {"member": "e⁻ + SnMe2(NMe2) → SnMe2⁺ + NMe2 + 2 e⁻ (X = NMe2, dimethylamido)", "ωB97M-V": 9.2, "PBE0-D3(BJ)": 9.13, "r²SCAN-D4": 9.13, "B2GP-PLYP-D3(BJ)": 9.25, "CCSD(T)": 9.39}, {"member": "e⁻ + SnMe2(OH) → SnMe2⁺ + OH + 2 e⁻ (X = OH, hydroxo)", "ωB97M-V": 10.47, "PBE0-D3(BJ)": 10.37, "r²SCAN-D4": 10.48, "B2GP-PLYP-D3(BJ)": 10.45, "CCSD(T)": 10.59}, {"member": "e⁻ + SnMe2(OMe) → SnMe2⁺ + OCH3 + 2 e⁻ (X = OMe, methoxo)", "ωB97M-V": 9.85, "PBE0-D3(BJ)": 9.73, "r²SCAN-D4": 9.81, "B2GP-PLYP-D3(BJ)": 9.9, "CCSD(T)": 10.06}], "agreement": {"margin": 0.05, "all methods": {"on_each_member's_sign": {"agree": 15, "disagree": 0}, "on_each_pair's_order": {"agree": 93, "disagree": 2, "too_close_to_tell": 10}}, "PBE0-D3(BJ) against ωB97M-V": {"on_each_member's_sign": {"agree": 15, "disagree": 0}, "on_each_pair's_order": {"agree": 99, "disagree": 0, "too_close_to_tell": 6}, "mean_difference": -0.0727, "mean_absolute_difference_as_percent_of_the_mean_size": 1.1, "mean_absolute_difference_in_changes_between_members_as_percent_of_their_mean_size": 12.0}, "r²SCAN-D4 against ωB97M-V": {"on_each_member's_sign": {"agree": 15, "disagree": 0}, "on_each_pair's_order": {"agree": 98, "disagree": 2, "too_close_to_tell": 5}, "mean_difference": -0.06, "mean_absolute_difference_as_percent_of_the_mean_size": 1.2, "mean_absolute_difference_in_changes_between_members_as_percent_of_their_mean_size": 20.6}, "B2GP-PLYP-D3(BJ) against ωB97M-V": {"on_each_member's_sign": {"agree": 15, "disagree": 0}, "on_each_pair's_order": {"agree": 97, "disagree": 0, "too_close_to_tell": 8}, "mean_difference": -0.018, "mean_absolute_difference_as_percent_of_the_mean_size": 0.6, "mean_absolute_difference_in_changes_between_members_as_percent_of_their_mean_size": 10.8}, "CCSD(T) against ωB97M-V": {"on_each_member's_sign": {"agree": 15, "disagree": 0}, "on_each_pair's_order": {"agree": 100, "disagree": 0, "too_close_to_tell": 5}, "mean_difference": 0.117, "mean_absolute_difference_as_percent_of_the_mean_size": 1.2, "mean_absolute_difference_in_changes_between_members_as_percent_of_their_mean_size": 8.1}}}, {"quantity": "the threshold at 0 K of dissociative attachment, with the electron on what remains, in eV", "methods_and_checks": ["A threshold is the least energy that an electron has to bring for the parts at rest, with no barrier or resonance calculated, and a negative one means that the step gives out energy. Single points in PySCF, in a triple-zeta basis with diffuse functions (quadruple zeta for CCSD(T)), on ωB97X-D3(BJ) structures, with a shared spin–orbit shift and, unless the value is vertical, zero-point energy. A member may never have been made. Each ion has the lowest form that any start reached. Other isomers weren't searched for, and may lie lower. Thresholds of attachment aren't checked against measurements."], "members": [{"member": "e⁻ + SnHMe2 → SnMe2⁻ + H (X = H)", "ωB97M-V": 1.24, "PBE0-D3(BJ)": 1.16, "r²SCAN-D4": 1.16, "B2GP-PLYP-D3(BJ)": 1.13, "CCSD(T)": 1.16}, {"member": "e⁻ + SnMe3 → SnMe2⁻ + CH3 (X = Me)", "ωB97M-V": 0.95, "PBE0-D3(BJ)": 0.91, "r²SCAN-D4": 0.72, "B2GP-PLYP-D3(BJ)": 0.87, "CCSD(T)": 0.87}, {"member": "e⁻ + SnMe2Et → SnMe2⁻ + C2H5 (X = Et)", "ωB97M-V": 0.76, "PBE0-D3(BJ)": 0.7, "r²SCAN-D4": 0.52, "B2GP-PLYP-D3(BJ)": 0.71, "CCSD(T)": 0.73}, {"member": "e⁻ + SnMe2(iPr) → SnMe2⁻ + iPr (X = iPr, isopropyl)", "ωB97M-V": 0.62, "PBE0-D3(BJ)": 0.54, "r²SCAN-D4": 0.36, "B2GP-PLYP-D3(BJ)": 0.6, "CCSD(T)": 0.62}, {"member": "e⁻ + SnMe2(tBu) → SnMe2⁻ + tBu (X = tBu, tert-butyl)", "ωB97M-V": 0.56, "PBE0-D3(BJ)": 0.45, "r²SCAN-D4": 0.28, "B2GP-PLYP-D3(BJ)": 0.57, "CCSD(T)": 0.6}, {"member": "e⁻ + SnMe2(CF3) → SnMe2⁻ + CF3 (X = CF3, trifluoromethyl)", "ωB97M-V": 1.07, "PBE0-D3(BJ)": 0.88, "r²SCAN-D4": 0.81, "B2GP-PLYP-D3(BJ)": 0.93, "CCSD(T)": 0.95}, {"member": "e⁻ + SnMe2(vinyl) → SnMe2⁻ + C2H3 (X = vinyl, vinyl)", "ωB97M-V": 1.3, "PBE0-D3(BJ)": 1.25, "r²SCAN-D4": 1.08, "B2GP-PLYP-D3(BJ)": 1.29, "CCSD(T)": 1.25}, {"member": "e⁻ + SnMe2(SiH3) → SnMe2⁻ + SiH3 (X = SiH3, silyl)", "ωB97M-V": 0.94, "PBE0-D3(BJ)": 0.92, "r²SCAN-D4": 0.77, "B2GP-PLYP-D3(BJ)": 0.91, "CCSD(T)": 0.84}, {"member": "e⁻ + SnMe2F → SnMe2⁻ + F (X = F)", "ωB97M-V": 3.32, "PBE0-D3(BJ)": 3.22, "r²SCAN-D4": 3.34, "B2GP-PLYP-D3(BJ)": 3.27, "CCSD(T)": 3.25}, {"member": "e⁻ + SnMe2Br → SnMe2⁻ + Br (X = Br)", "ωB97M-V": 1.68, "PBE0-D3(BJ)": 1.78, "r²SCAN-D4": 1.79, "B2GP-PLYP-D3(BJ)": 1.73, "CCSD(T)": 1.62}, {"member": "e⁻ + SnMe2I → SnMe2⁻ + I (X = I)", "ωB97M-V": 1.04, "PBE0-D3(BJ)": 1.19, "r²SCAN-D4": 1.14, "B2GP-PLYP-D3(BJ)": 1.15, "CCSD(T)": 0.99}, {"member": "e⁻ + SnMe2(NH2) → SnMe2⁻ + NH2 (X = NH2, amido)", "ωB97M-V": 1.39, "PBE0-D3(BJ)": 1.34, "r²SCAN-D4": 1.26, "B2GP-PLYP-D3(BJ)": 1.35, "CCSD(T)": 1.32}, {"member": "e⁻ + SnMe2(NMe2) → SnMe2⁻ + NMe2 (X = NMe2, dimethylamido)", "ωB97M-V": 0.83, "PBE0-D3(BJ)": 0.78, "r²SCAN-D4": 0.69, "B2GP-PLYP-D3(BJ)": 0.88, "CCSD(T)": 0.86}, {"member": "e⁻ + SnMe2(OH) → SnMe2⁻ + OH (X = OH, hydroxo)", "ωB97M-V": 2.1, "PBE0-D3(BJ)": 2.02, "r²SCAN-D4": 2.04, "B2GP-PLYP-D3(BJ)": 2.08, "CCSD(T)": 2.07}, {"member": "e⁻ + SnMe2(OMe) → SnMe2⁻ + OCH3 (X = OMe, methoxo)", "ωB97M-V": 1.49, "PBE0-D3(BJ)": 1.38, "r²SCAN-D4": 1.37, "B2GP-PLYP-D3(BJ)": 1.53, "CCSD(T)": 1.53}], "agreement": {"margin": 0.05, "all methods": {"on_each_member's_sign": {"agree": 15, "disagree": 0}, "on_each_pair's_order": {"agree": 93, "disagree": 2, "too_close_to_tell": 10}}, "PBE0-D3(BJ) against ωB97M-V": {"on_each_member's_sign": {"agree": 15, "disagree": 0}, "on_each_pair's_order": {"agree": 99, "disagree": 0, "too_close_to_tell": 6}, "mean_difference": -0.0513, "mean_absolute_difference_as_percent_of_the_mean_size": 6.6, "mean_absolute_difference_in_changes_between_members_as_percent_of_their_mean_size": 12.0}, "r²SCAN-D4 against ωB97M-V": {"on_each_member's_sign": {"agree": 15, "disagree": 0}, "on_each_pair's_order": {"agree": 98, "disagree": 2, "too_close_to_tell": 5}, "mean_difference": -0.131, "mean_absolute_difference_as_percent_of_the_mean_size": 12.5, "mean_absolute_difference_in_changes_between_members_as_percent_of_their_mean_size": 20.4}, "B2GP-PLYP-D3(BJ) against ωB97M-V": {"on_each_member's_sign": {"agree": 15, "disagree": 0}, "on_each_pair's_order": {"agree": 97, "disagree": 0, "too_close_to_tell": 8}, "mean_difference": -0.0193, "mean_absolute_difference_as_percent_of_the_mean_size": 4.2, "mean_absolute_difference_in_changes_between_members_as_percent_of_their_mean_size": 10.5}, "CCSD(T) against ωB97M-V": {"on_each_member's_sign": {"agree": 15, "disagree": 0}, "on_each_pair's_order": {"agree": 100, "disagree": 0, "too_close_to_tell": 5}, "mean_difference": -0.042, "mean_absolute_difference_as_percent_of_the_mean_size": 4.4, "mean_absolute_difference_in_changes_between_members_as_percent_of_their_mean_size": 8.1}}}]}